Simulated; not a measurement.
{"formula": "Ba4Ru3O10", "space_group": "Cmce", "property": "magnetic ground state among collinear orders", "method": {"name": "r²SCAN", "program": "dft", "known_error": "On insulators without a U in our tests, it told rightly whether a magnet has a net moment or is an antiferromagnet in 124 of 135, missed measured ordered moments by 0.4 μB on average, and gave an order to 9 of 22 that really have none."}, "notes": ["The moments are spins alone, and a site's is that within a sphere whose radius is about 0.4 of its atom's shortest bond. That holds only a third to three quarters of a 4d or 5d ion's spin.", "A label such as Ru2 counts that element's sites, in the structure's order."], "caution": "Some of these results are doubtful; see the notes after them.", "values": {"magnetic_order": "antiferromagnetic", "kind_of_order_is_decided_in_this_method": true, "net_moment_μB_per_formula_unit": 0.0, "site_moments_μB": {"Ru2": [1.08, -1.08], "O2": [0.05, -0.05], "O3": [0.15, -0.15], "O4": [0.07, -0.07]}, "list_of_orders": [{"order": "spins opposed in none of the Ru2–Ru2 pairs at 3.94 Å, all at 5.08 Å and all at 5.89 Å", "energy_meV_per_magnetic_atom": -14.4}, {"order": "the ground state's order (spins opposed in all of the Ru2–Ru2 pairs at 3.94 Å, all at 5.08 Å and all at 5.89 Å)", "energy_meV_per_magnetic_atom": -14.3}, {"order": "spins opposed in none of the Ru2–Ru2 pairs at 3.94 Å, all at 5.08 Å and none at 5.89 Å", "energy_meV_per_magnetic_atom": -12.7}, {"order": "spins opposed in none of the Ru2–Ru2 pairs at 3.94 Å, none at 5.08 Å and all at 5.89 Å", "energy_meV_per_magnetic_atom": -1.1}, {"order": "parallel spins", "energy_meV_per_magnetic_atom": 0}]}, "structure": {"cell": {"a": 5.779, "b": 13.271, "c": 13.104}, "sites": [["Ba", "8f", 0, 0.0352, 0.3619], ["Ba", "8f", 0, 0.2385, 0.111], ["Ru", "4a", 0, 0, 0], ["Ru", "8f", 0, 0.1241, 0.8509], ["O", "8e", 0.25, 0.3776, 0.25], ["O", "8f", 0, 0.0338, 0.1533], ["O", "8f", 0, 0.2319, 0.3537], ["O", "16g", 0.2295, 0.1114, 0.9638]], "relaxed_in": "r²SCAN", "starting_structure": "a calculated one from the Materials Project"}, "measured": ["The measured magnetic order is antiferromagnetic, with only the Ru at the trimers' ends ordered, at low temperature (quoted by Skaggs et al., Chemistry of Materials, 2024).", "The measured ordered moment of its Ru atoms is about 1 μB, the largest, on the Ru at the trimers' ends (quoted by Skaggs et al., Chemistry of Materials, 2024).", "A real order can be non-collinear, or repeat over a longer distance than any of the few arrangements that are calculated.", "An ordered moment that is measured by neutrons includes the orbital part, and in an antiferromagnet is lowered by zero-point fluctuations of the spins, while a calculated one is the spin within a sphere."], "ground_state": {"method": "r²SCAN", "program": "dft", "energy_above_hull_meV_per_atom": 0}, "notes_on_the_results": {"notes": ["By their coarse meshes of k-points, the list's energies can be several meV off.", "Spins are opposed in all of the Ru2–Ru2 pairs at 3.92 Å and in all at 5.11 Å. The spins form alternating (001) layers, 2.6 to 3.9 Å apart. The pairs that O bridges at over 140° are Ru–O–Ru at 3.92 Å (179°), all opposed.", "This is the lowest state found from 14 collinear starts. The list's distances and energies, per magnetic atom, are from rougher runs with fewer k-points, on the structure relaxed from parallel spins. With the two compared states relaxed and with the full k-points, this state lies 25 meV per magnetic atom below parallel spins. The order that is lowest in the list has no final run to set against this one, so the pattern of the opposed spins is in doubt. The list leaves out further states, from +24 up. In the list, the state at 0 is a metal. The atoms that count as magnetic here are 2/3 of the Ru.", "Without a U, the gap in r²SCAN of a compound with moments on an open d shell can be several times too narrow.", "The ground state leaves out spin–orbit coupling, which is strong on Ru, and can change or remove the moments, and with them the order and any gap."]}}